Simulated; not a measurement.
{"formula": "Ca2Au4Zn3Sn", "space_group": "P-4m2", "property": "relaxed structure and formation energy", "method": {"name": "r²SCAN", "program": "our DFT code", "known_error": "On alloys and other crystals with few anions or none in our tests, it missed measured formation enthalpies by 0.05 eV per atom and volumes by 1.5% on average. Its competing phases and elements may have used any of our builds. Put on one zero, their energies agreed within 0.13 meV per atom in nine of ten, but about one magnetic run in fifty ended in another state."}, "notes": ["A learned potential took the relaxation's first steps, and DFT finished it. No distortion of lower symmetry was looked for, except any that an order of spins or orbitals brings, so the crystal may be unstable against one.", "The values with spin–orbit coupling rest on a further run, with no atom moved. All the others leave it out. In our tests on six compounds, our DFT code and VASP differed by 0.01 eV per atom on average in the coupling's effect on the formation energy.", "The hull is built from a list of measured and predicted phases of these elements, in the same method. Most of those were relaxed by a learned potential and then loosely by DFT, which in a few left the potential's cell as it was.", "In our tests the cohesive energies of 22 transition metals missed by 0.4 eV per atom on average, and a compound carries its elements' errors in proportion.", "The states at the Fermi level are averaged over about 0.1 eV.", "A label such as Au1 counts that element's sites, in the structure's order.", "The formation energy is relative to fcc Ca, fcc Au, hcp Zn and grey Sn.", "Our list of phases has no other structure of this formula, so none was compared.", "r²SCAN puts grey tin, the reference for Sn, about 0.1 eV per atom too far below white tin, the metal (against the real difference in Mehl et al., arXiv:2010.07168). So a metal's formation energy can be about 0.1 eV too high for each Sn atom, as our fit to measured intermetallics also finds, with a wide scatter. That changes its energy above the hull only where elemental Sn is a competing phase."], "values": {"formation_energy_eV_per_atom": -0.523, "energy_above_hull_meV_per_atom": 49, "cohesive_energy_eV_per_atom": 3.08, "band_gap_eV": 0.0, "states_at_fermi_level_per_eV_per_atom": 0.41, "unenhanced_sommerfeld_coefficient_mJ_per_K2_per_mol_of_atoms": 0.98, "density_g_per_cm3": 9.39, "volume_Å3_per_atom": 20.92, "magnetic_order": "none", "formation_energy_with_spin_orbit_eV_per_atom": -0.535, "band_gap_with_spin_orbit_eV": 0.0, "states_at_fermi_level_with_spin_orbit_per_eV_per_atom": 0.39, "dimensions_of_bonding": 3, "is_polar": false, "nearest_neighbours_Å": {"Au–Zn": 2.48, "Au–Sn": 2.73, "Ca–Au": 3.3}, "neighbours": {"Ca": "8 Au (4 at 3.30 and 4 at 3.45 Å), 6 Zn (4 at 3.34 and 2 at 3.58 Å) and 2 Sn at 3.58 Å", "Au1 and Au2": "4 Zn at 2.58 Å, 4 Au at 3.08 Å and 4 Ca at 3.45 Å [distorted cuboctahedron]", "Au3": "3 Zn (1 at 2.48 and 2 at 2.73 Å), 2 Sn at 2.73 Å and 4 Ca at 3.30 Å", "Zn1": "4 Au at 2.73 Å, 4 Sn at 3.08 Å and 4 Ca at 3.58 Å [distorted cuboctahedron]", "Zn2": "5 Au (1 at 2.48 and 4 at 2.58 Å) and 4 Ca at 3.34 Å", "Sn": "4 Au at 2.73 Å, 4 Zn at 3.08 Å and 4 Ca at 3.58 Å [distorted cuboctahedron]"}, "lowest_mixture_of_other_formulas": [{"formula": "Ca2Au6Zn3", "space_group": "R-3c", "share_of_atoms": 0.385, "formation_energy_eV_per_atom": -0.567, "structure_is_by_analogy": true}, {"formula": "CaAuSn", "space_group": "Pnma", "share_of_atoms": 0.3, "formation_energy_eV_per_atom": -0.802, "structure_is_from": "the Materials Project"}, {"formula": "CaAu4Zn9", "space_group": "I4/mcm", "share_of_atoms": 0.21, "formation_energy_eV_per_atom": -0.314, "structure_is_by_analogy": true}, {"formula": "CaAu2Zn4", "space_group": "P4_2/mnm", "share_of_atoms": 0.105, "formation_energy_eV_per_atom": -0.439, "structure_is_from": "Alexandria"}], "energy_above_that_mixture_meV_per_atom": 49}, "structure": {"cell": {"a": 4.359, "c": 11.009}, "sites": [["Ca", "2g", 0, 0.5, 0.2425], ["Au", "1a", 0, 0, 0], ["Au", "1b", 0.5, 0.5, 0], ["Au", "2g", 0, 0.5, 0.6492], ["Zn", "1c", 0.5, 0.5, 0.5], ["Zn", "2g", 0, 0.5, 0.8746], ["Sn", "1d", 0, 0, 0.5]], "relaxed_in": "r²SCAN", "before_relaxation": {"source": "a calculated one from the Alexandria database", "space_group": "P-4m2", "cell": {"a": 4.409, "c": 11.148}, "sites": [["Ca", "2g", 0, 0.5, 0.2423], ["Au", "1a", 0, 0, 0], ["Au", "1b", 0.5, 0.5, 0], ["Au", "2g", 0, 0.5, 0.6489], ["Zn", "1c", 0.5, 0.5, 0.5], ["Zn", "2g", 0, 0.5, 0.8741], ["Sn", "1d", 0, 0, 0.5]]}}, "notes_on_the_results": {"notes": ["No lower state came from starting with parallel spins."]}, "run_times": {"relaxation_and_ground_state": ["The learned potential PET-MAD, first guess at the structure, which DFT may not use (10 atoms): 11 s on 4 vCPUs (Intel Xeon).", "Our DFT code, r²SCAN single point, 5 runs (10 atoms): from 13 s (144 k-points, light settings) to 34 s (432 k-points) on 4 vCPUs (AMD EPYC), summing to 1.8 min.", "Our DFT code, r²SCAN relaxation, 2 runs (10 atoms, 5 steps): 14 s (196 k-points) and 17 s (432 k-points) on 16 vCPUs (AMD EPYC).", "Our DFT code, r²SCAN single point with band energies (10 atoms, 256 k-points, bands at 121 k-points): 18 s on 16 vCPUs (AMD EPYC).", "Our DFT code, r²SCAN single point with density of states (10 atoms, 147 k-points, 1,176-point k-mesh for the density of states): 15 s on 16 vCPUs (AMD EPYC).", "Our DFT code, r²SCAN+SOC single point with density of states (10 atoms, 147 k-points, 1,176-point k-mesh for the density of states): 48 s on 16 vCPUs (AMD EPYC).", "Together these used 38 vCPU-minutes."]}}